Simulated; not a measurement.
{"formula": "Rb2CaMnI6", "space_group": "R-3", "property": "band gap", "method": {"name": "HSE06, without phonons or spin–orbit coupling, but for the values that name the coupling", "program": "dft"}, "notes": ["Whether the gap is direct is judged in the zone of the magnetic cell, which is twice as large as the crystal's primitive cell and folds its bands.", "Excitations within a partly filled d shell can absorb light far below this gap.", "That is with the moments along c, and is only an estimate, since a magnet's band edges may be other states in the two methods.", "The remaining notes are on the crystal's structure and ground state.", "r²SCAN+U+rVV10 can choose the wrong magnetic order, or give one to a crystal that really has none."], "caution": "The crystal's structure or ground state is in some doubt; see the notes after the results.", "values": {"band_gap_eV": 4.18, "gap_type": "indirect, but nearly direct", "least_direct_gap_eV": 4.21, "band_gap_with_spin_orbit_eV": 4.01, "sizes_of_the_largest_moments_within_atomic_spheres_μB": {"Mn": 4.63}}, "structure": {"cell": {"a": 8.417, "c": 19.867}, "sites": [["Rb", "6c", 0, 0, 0.2545], ["Ca", "3a", 0, 0, 0], ["Mn", "3b", 0, 0, 0.5], ["I", "18f", 0.0131, 0.4367, 0.2487]], "relaxed_in": "r²SCAN+U+rVV10 (U = 1.7 eV on Mn)", "starting_structure": "a calculated one from the Alexandria database"}, "ground_state": {"method": "r²SCAN+U+rVV10", "program": "dft", "energy_above_hull_meV_per_atom": 39, "band_gap_eV": 3.61, "band_gap_with_spin_orbit_eV": 3.44, "magnetic_order": "antiferromagnetic"}, "notes_on_the_results": {"notes": ["The gap with spin–orbit coupling is HSE06's, less the 0.17 eV that the coupling takes from the gap in r²SCAN+U+rVV10 on this structure.", "The remaining notes are on the crystal's structure and ground state.", "The spins lie 8.2 Å or more apart and hardly couple, so they would be paramagnetic at all but the lowest temperatures.", "The ground state's band edges weren't searched for again with spin–orbit coupling, so its gap with that may be too wide."], "on_the_method": {"known_error": "We have no test on such salts of divalent manganese, and in our tests on ten ionic halides without moments, to which it gave 4 to 6 eV, HSE06 was 1.1 to 2.6 eV narrower than the measured band gap."}}, "run_times": {"this_property": ["HSE06 single point with band energies (20 atoms, 16 k-points, bands at 4 k-points, spin-polarised): 2.0 min on 32 vCPUs (Intel Xeon)."]}}